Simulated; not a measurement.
{"formula": "Y3Rh2In3", "space_group": "P-62m", "property": "Bader charges", "method": {"name": "r²SCAN, with Bader's analysis of the density", "program": "our DFT code", "known_error": "In our tests on over 100 crystals, our DFT code's and VASP's mean charges of an element differed by 0.01 e in the median, and by about 0.3 e at most, in perchlorates, where our DFT code's match a calculation with all the electrons."}, "notes": ["A Bader charge is not an oxidation state: in a salt it's usually smaller, and in an alloy it also counts how the atoms share the space.", "Our own script averages the atoms' charges, and gives any maximum of the density on a bond between two like atoms of a non-metal or metalloid to those atoms.", "Electrons between the atoms, as in an electride, count as an atom's unless the density has a maximum there."], "values": {"mean_charges_e": {"Y": 1.62, "Rh": -1.6, "In": -0.55}, "mean_basin_volumes_Å3": {"Y": 15.7, "Rh": 25.7, "In": 27.9}}, "structure": {"cell": {"a": 7.527, "c": 3.714}, "sites": [["Y", "3f", 0.4194, 0, 0], ["Rh", "2d", "1/3", "2/3", 0.5], ["In", "3g", 0.7637, 0, 0.5]], "relaxed_in": "r²SCAN", "starting_structure": "a calculated one from the Alexandria database"}, "ground_state": {"method": "r²SCAN", "program": "our DFT code", "energy_above_hull_meV_per_atom": 42, "magnetic_order": "none"}, "run_times": {"this_property": ["Our DFT code, r²SCAN single point with Bader charges (8 atoms, 637 k-points): 26 s on 4 vCPUs (AMD EPYC)."]}}